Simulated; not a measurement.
{"formula": "Al2SiO5", "space_group": "Pnma", "property": "point defect", "of": {"defect": "N on O's site", "site": ["O", "8d", 0.2227, 0.0143, 0.8742]}, "method": {"name": "HSE06 supercell at one k-point, with the atoms held where r²SCAN left them after a search in PBEsol, and corrected for its size", "program": "VASP 6.6.1, with our DFT code for the band gap and the permittivities, and pydefect 0.10.1 for the correction"}, "notes": ["Only the nearest neighbours are listed, so longer bonds may be left out.", "The remaining notes are on the crystal's structure and ground state.", "The gap in r²SCAN is typically 20 to 30% too narrow, by our tests."], "caution": "Some of these results are doubtful; see the notes after them.", "structure": {"cell": {"a": 7.68, "b": 5.767, "c": 7.499}, "sites": [["Al", "4a", 0, 0, 0], ["Al", "4c", 0.1549, 0.25, 0.3575], ["Si", "4c", 0.3403, 0.25, 0.8464], ["O", "4c", 0.0017, 0.25, 0.5231], ["O", "4c", 0.0665, 0.25, 0.1431], ["O", "4c", 0.4091, 0.25, 0.6399], ["O", "8d", 0.2227, 0.0143, 0.8742]], "relaxed_in": "r²SCAN", "starting_structure": "a measured one from the Crystallography Open Database"}, "values": {"host_band_gap_eV": 7.07, "stable_charges": [0, -1], "further_charges_may_be_stable": true, "transition_levels": [{"charges": "0/-1", "above_valence_band_eV": 2.98, "below_conduction_band_eV": 4.09}]}, "ground_state": {"method": "r²SCAN", "program": "our DFT code", "energy_above_hull_meV_per_atom": 0, "magnetic_order": "none"}, "notes_on_the_results": {"notes": ["Charges from +1 to −1 were calculated, in a supercell of 64 atoms whose images lie 9.5 Å apart. There, at one mean-value k-point, away from Γ, VASP relaxed ten defect structures with PBEsol, and then, with r²SCAN, the best at each charge that the defect held. A relaxation stops, often at its first step in the second functional, once it is predicted to gain under 4 meV more in the first or 8 meV in the second, and that gain is counted. One that runs out of steps may have up to 50 meV left. The size correction (after Kumagai and Oba) uses a static permittivity of 6.5 to 7.5 by axis. Of three sites it is on the one that is lowest at a charge of −1, by 0.07 and 0.96 eV in PBEsol. Its other charges were started only there, and on another site its levels may differ. Of the four sites that O has, only three were calculated.", "VASP then ran HSE06 on three of the defect's structures and on the perfect cell, with the atoms held. Those are the states that were stable in r²SCAN or might become so, and the hybrid hasn't tested any other charge. The valence-band top is the perfect cell's highest level, moved by r²SCAN's step from its k-point to the true top, and the gap of 7.1 eV is HSE06's by our DFT code.", "The study in r²SCAN has these doubts. At a charge of +1, but for the move of the valence-band top to HSE06's, holes are bound hardly more deeply than in the perfect crystal, if at all, and may lie on the host. So that charge isn't counted. Whether a charge more positive than 0 is stable isn't known, since that turns on an energy that this method can't give. The hybrid ran only on its structures, so a level beside a charge of +1 isn't settled here either.", "As the Fermi level rises through the gap, the defect's charge goes from 0 to −1. (0/−1) lies 2.98 eV above the valence-band top and 4.09 eV below the conduction-band bottom. No positive state was found to be stable in the gap (though the crossing (+1/0) lies only 0.20 eV inside the valence band).", "Counting from the valence-band top, the study from r²SCAN's energies, in the same gap, has (+1/0) at 0.41 eV; (0/−1) at 3.08 eV. Not all of that study's levels are settled.", "At a charge of −1, it has 1 Si at 1.64 Å and 2 Al at 1.78 to 1.85 Å, where O had 1 Si at 1.65 Å and 2 Al at 1.80 to 1.95 Å. At a charge of 0, with one unpaired electron and 80% of the atoms' spin on one N, it has 1 Si at 1.72 Å and 2 Al at 1.85 to 1.95 Å, where O had 1 Si at 1.65 Å and 2 Al at 1.80 to 1.95 Å.", "At a charge of +1, HSE06 leaves a force of 1.1 eV/Å, net of any in the perfect cell, on an atom of a localised state that misses being stable by 0.20 eV, so that state might gain up to some tenths of an eV by relaxing.", "HSE06 often makes so wide a gap too narrow, by a few tenths of an eV or, in the widest, by over 2 eV, so levels may lie further from one edge or both than is given, and one just inside the true gap may be missed.", "Another form of this crystal is 5 meV per atom lower, so this one may be unstable to a distortion that this supercell can't hold."], "on_the_method": {"known_error": "Only two deep acceptors' levels were checked, which were 0.06 and 0.13 eV deeper than measured."}}, "run_times": {"this_property": ["Our DFT code, r²SCAN single point (32 atoms, 36 k-points): 11 s on 4 vCPUs (AMD EPYC).", "Our DFT code, HSE06 single point with band energies (32 atoms, 16 k-points, bands at 2 k-points): 62 s on 16 vCPUs (AMD EPYC).", "Our DFT code, r²SCAN single point with band energies (32 atoms, 54 k-points, bands at 4 k-points): 15 s on 4 vCPUs (AMD EPYC).", "Our DFT code, r²SCAN DFPT Γ-point phonons, permittivity and Born charges with their ground state (32 atoms, 36 k-points, further k-points of its own for the field's response): 47 s on 16 vCPUs (AMD EPYC).", "pydefect, finite-size charge corrections, 12 runs: 1 to 3 s each on 4 vCPUs, summing to 25 s.", "Its runs, timed or not, include those on the perfect crystal, and the semilocal search for the defect's structures."]}}